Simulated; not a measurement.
{"series": "Single H atoms in oxygen vacancies in amorphous In–Si–Zn oxide (In:Si:Zn = 3:1:2)", "what_changes": "the site, named by the metals about the O that was taken out", "about": "These values are gathered from the members' own records, and the series may have further members that aren't given here. A pair of members is compared in the methods that have both. The methods disagree on it if two put it in opposite orders, each by more than any stated margin, and it's otherwise too close to tell if one is within that margin. Signs are counted likewise. A percentage is null where the mean size is within the margin. Agreement between methods doesn't show that they're right.", "quantities": [{"quantity": "the level (+1/−1) from the conduction edge, in eV"}, {"quantity": "the level (+1/−1) from the conduction edge once each charge has made the most downhill of its lowest few hops, if any, in eV"}, {"quantity": "the formation energy at charge +1, in eV", "methods_and_checks": ["Plane-wave PAW DFT, in periodic amorphous cells of 52 to 72 metal atoms that a learned potential quenched and r²SCAN relaxed. r²SCAN found the structures, and the hybrids are single points there. DD-PBE0 has 1/ε∞ of exact exchange, and HISS is a double range-separated hybrid. \"HSE06, relaxed\" is no single point, but has each structure converged again in HSE06. At each charge DFT relaxed starting structures about the site, and for a full shell that stayed there a learned potential proposed more. The lowest form at the site was taken, which needn't be the lowest in the cell. Where hops were searched, it then settled, step by step, into any lower minimum that it reaches with its electrons kept, either over less than 0.2 eV or, if that minimum is no hop away, by a way no higher than its lowest hop. Values are for the settled form unless they say otherwise. Only forms with the H on metal were searched, and a hydroxyl beside trapped electrons may lie lower, as one did by 1.1 eV in r²SCAN in a cell of amorphous SnO₂. Further electrons count as the defect's if a metal within 4.2 Å of the H has a good share of them, so their trap may be a new bond beside it. Some starts at −1 moved metals, an O or the H by 1 to 3 Å to make room for one, and how fast such a form arises is unknown. The learned potential followed up only the first round of those starts, and only where that gave a new or lower form. A formation energy has the Fermi level at the conduction edge, counts O from ½O₂ and H from ½H₂ at rest, and has Kumagai and Oba's correction for a charge's images. A level (q/q′) is the Fermi level at which those charges tie. Levels are counted from the same method's conduction edge in the perfect cell, with its atoms at rest, so a negative one is in the gap and a positive one in the band. A site that has no such form, as one that traps nothing, has no value. A random sample of defects was repeated, across some tens of amorphous oxides of In or Sn with various other cations. From each method's conduction edge, 136 levels lay on average 0.53 eV higher in r²SCAN than in the RPA with G₀W₀'s edge, and 0.38 higher in HSE06 (20 and 14% of G₀W₀'s gap). DD-PBE0's and HISS's differed from the RPA's by 2 and 4% of it (root mean squares), though their gaps are 19 and 23% wider. None of those was a one-electron level, or that of a hydroxyl's own search. Shallow forms may ionise in a larger cell. Nothing that this method gives for defects in this film has been checked against measurements. Against six measured amorphous oxides with Sn or Mg, HSE06's gaps were on average 31% too narrow, and HISS's and DD-PBE0's 12 and 15% off (root mean squares). What follows is of the same method in oxides of In, Ga and Zn alone. We found no measured thermodynamic level or formation energy of this defect in an amorphous film, so those and their trends with composition are unchecked. In crystalline ZnO, r²SCAN makes H on an O site a shallow donor, as is observed. Five of hydrogen's harmonic wavenumbers in crystalline ZnO and In₂O₃ were 5.3% from measured ones in r²SCAN (root mean square, with the stretches' anharmonicity taken out), which just misses our bar of 5%. This defect's two were 8% low and 5% high. HSE06's gap of amorphous InGaZnO₄ is 21% under measured ones, and DD-PBE0's and HISS's are 8 to 9% over."], "members": [{"member": "cell 1, site 87 (In2Zn2)", "r²SCAN": 3.15, "HSE06": 3.11, "DD-PBE0": 3.55, "HISS": 3.7, "HSE06, relaxed": 3.14}, {"member": "cell 1, site 92 (In4)", "r²SCAN": 2.96, "HSE06": 2.89, "DD-PBE0": 3.33, "HISS": 3.45, "HSE06, relaxed": 2.91}, {"member": "cell 2, site 100 (In3)", "r²SCAN": 2.93, "HSE06": 2.84, "DD-PBE0": 3.28, "HISS": 3.33, "HSE06, relaxed": 2.89}, {"member": "cell 2, site 104 (In3Zn)", "r²SCAN": 2.62, "HSE06": 2.7, "DD-PBE0": 3.15, "HISS": 3.22, "HSE06, relaxed": 2.75}, {"member": "cell 3, site 112 (In2Si)", "r²SCAN": 2.39, "HSE06": 2.52, "DD-PBE0": 3.01, "HISS": 3.21, "HSE06, relaxed": 2.56}, {"member": "cell 3, site 84 (In2Zn)", "r²SCAN": 2.52, "HSE06": 2.56, "DD-PBE0": 3.02, "HISS": 3.17, "HSE06, relaxed": 2.61}, {"member": "cell 4, site 113 (InZn3)", "r²SCAN": 2.83, "HSE06": 2.8, "DD-PBE0": 3.23, "HISS": 3.21, "HSE06, relaxed": 2.83}, {"member": "cell 4, site 87 (In4)", "note": "Its defect led to a lower form of the cell.", "r²SCAN": 3.42, "HSE06": 3.39, "DD-PBE0": 3.84, "HISS": 3.96, "HSE06, relaxed": 3.42}, {"member": "cell 5, site 71 (In2Zn2)", "r²SCAN": 3.12, "HSE06": 3.1, "DD-PBE0": 3.54, "HISS": 3.63, "HSE06, relaxed": 3.15}, {"member": "cell 5, site 90 (In2Si)", "note": "Its defect led to a lower form of the cell.", "r²SCAN": 3.08, "HSE06": 3.09, "DD-PBE0": 3.57, "HISS": 3.8, "HSE06, relaxed": 3.11}, {"member": "cell 6, site 122 (In2Zn)", "r²SCAN": 2.85, "HSE06": 2.8, "DD-PBE0": 3.23, "HISS": 3.27, "HSE06, relaxed": 2.85}, {"member": "cell 6, site 79 (In2Si)", "r²SCAN": 3.54, "HSE06": 3.64, "DD-PBE0": 4.12, "HISS": 4.33, "HSE06, relaxed": 3.68}], "agreement": {"margin": 0.05, "all methods": {"on_each_member's_sign": {"agree": 12, "disagree": 0}, "on_each_pair's_order": {"agree": 52, "disagree": 1, "too_close_to_tell": 13}}, "HSE06 against r²SCAN": {"on_each_member's_sign": {"agree": 12, "disagree": 0}, "on_each_pair's_order": {"agree": 58, "disagree": 0, "too_close_to_tell": 8}, "mean_difference": 0.0025, "mean_absolute_difference_as_percent_of_the_mean_size": 1.9, "mean_absolute_difference_in_changes_between_members_as_percent_of_their_mean_size": 20.2}, "DD-PBE0 against r²SCAN": {"on_each_member's_sign": {"agree": 12, "disagree": 0}, "on_each_pair's_order": {"agree": 58, "disagree": 0, "too_close_to_tell": 8}, "mean_difference": 0.455, "mean_absolute_difference_as_percent_of_the_mean_size": 15.4, "mean_absolute_difference_in_changes_between_members_as_percent_of_their_mean_size": 25.1}, "HISS against r²SCAN": {"on_each_member's_sign": {"agree": 12, "disagree": 0}, "on_each_pair's_order": {"agree": 54, "disagree": 1, "too_close_to_tell": 11}, "mean_difference": 0.572, "mean_absolute_difference_as_percent_of_the_mean_size": 19.4, "mean_absolute_difference_in_changes_between_members_as_percent_of_their_mean_size": 43.3}, "HSE06, relaxed against r²SCAN": {"on_each_member's_sign": {"agree": 12, "disagree": 0}, "on_each_pair's_order": {"agree": 59, "disagree": 0, "too_close_to_tell": 7}, "mean_difference": 0.0408, "mean_absolute_difference_as_percent_of_the_mean_size": 1.9, "mean_absolute_difference_in_changes_between_members_as_percent_of_their_mean_size": 21.0}}}, {"quantity": "the formation energy at charge −1, in eV", "methods_and_checks": ["Plane-wave PAW DFT, in periodic amorphous cells of 52 to 72 metal atoms that a learned potential quenched and r²SCAN relaxed. r²SCAN found the structures, and the hybrids are single points there. DD-PBE0 has 1/ε∞ of exact exchange, and HISS is a double range-separated hybrid. \"HSE06, relaxed\" is no single point, but has each structure converged again in HSE06. At each charge DFT relaxed starting structures about the site, and for a full shell that stayed there a learned potential proposed more. The lowest form at the site was taken, which needn't be the lowest in the cell. Where hops were searched, it then settled, step by step, into any lower minimum that it reaches with its electrons kept, either over less than 0.2 eV or, if that minimum is no hop away, by a way no higher than its lowest hop. Values are for the settled form unless they say otherwise. Only forms with the H on metal were searched, and a hydroxyl beside trapped electrons may lie lower, as one did by 1.1 eV in r²SCAN in a cell of amorphous SnO₂. Further electrons count as the defect's if a metal within 4.2 Å of the H has a good share of them, so their trap may be a new bond beside it. Some starts at −1 moved metals, an O or the H by 1 to 3 Å to make room for one, and how fast such a form arises is unknown. The learned potential followed up only the first round of those starts, and only where that gave a new or lower form. A formation energy has the Fermi level at the conduction edge, counts O from ½O₂ and H from ½H₂ at rest, and has Kumagai and Oba's correction for a charge's images. A level (q/q′) is the Fermi level at which those charges tie. Levels are counted from the same method's conduction edge in the perfect cell, with its atoms at rest, so a negative one is in the gap and a positive one in the band. A site that has no such form, as one that traps nothing, has no value. A random sample of defects was repeated, across some tens of amorphous oxides of In or Sn with various other cations. From each method's conduction edge, 136 levels lay on average 0.53 eV higher in r²SCAN than in the RPA with G₀W₀'s edge, and 0.38 higher in HSE06 (20 and 14% of G₀W₀'s gap). DD-PBE0's and HISS's differed from the RPA's by 2 and 4% of it (root mean squares), though their gaps are 19 and 23% wider. None of those was a one-electron level, or that of a hydroxyl's own search. Shallow forms may ionise in a larger cell. Nothing that this method gives for defects in this film has been checked against measurements. Against six measured amorphous oxides with Sn or Mg, HSE06's gaps were on average 31% too narrow, and HISS's and DD-PBE0's 12 and 15% off (root mean squares). What follows is of the same method in oxides of In, Ga and Zn alone. We found no measured thermodynamic level or formation energy of this defect in an amorphous film, so those and their trends with composition are unchecked. In crystalline ZnO, r²SCAN makes H on an O site a shallow donor, as is observed. Five of hydrogen's harmonic wavenumbers in crystalline ZnO and In₂O₃ were 5.3% from measured ones in r²SCAN (root mean square, with the stretches' anharmonicity taken out), which just misses our bar of 5%. This defect's two were 8% low and 5% high. HSE06's gap of amorphous InGaZnO₄ is 21% under measured ones, and DD-PBE0's and HISS's are 8 to 9% over."], "members": [{"member": "cell 1, site 87 (In2Zn2)", "note": "Its trapped form is shallow in r²SCAN.", "r²SCAN": 4.43, "HSE06": 3.99, "DD-PBE0": 3.6, "HISS": 3.95, "HSE06, relaxed": 3.95}, {"member": "cell 1, site 92 (In4)", "r²SCAN": 4.66, "DD-PBE0": 3.75, "HISS": 4.09, "HSE06, relaxed": 4.12}, {"member": "cell 2, site 100 (In3)", "r²SCAN": 3.92, "HSE06": 3.49, "DD-PBE0": 3.1, "HISS": 3.43, "HSE06, relaxed": 3.44}, {"member": "cell 2, site 104 (In3Zn)", "note": "Its trapped form is shallow in r²SCAN.", "r²SCAN": 4.43, "HSE06": 4.05, "DD-PBE0": 3.68, "HISS": 4.09, "HSE06, relaxed": 4.02}, {"member": "cell 3, site 112 (In2Si)", "note": "Its trapped form is shallow in r²SCAN.", "r²SCAN": 5.98, "HSE06": 5.63, "DD-PBE0": 5.26, "HISS": 5.68}, {"member": "cell 3, site 84 (In2Zn)", "note": "Its trapped form is shallow in r²SCAN."}, {"member": "cell 4, site 113 (InZn3)", "r²SCAN": 4.36, "HSE06": 3.89, "DD-PBE0": 3.49, "HISS": 3.73}, {"member": "cell 4, site 87 (In4)", "note": "Its defect led to a lower form of the cell. Its trapped form is shallow in r²SCAN.", "r²SCAN": 4.77, "HSE06": 4.4, "DD-PBE0": 4.05, "HISS": 4.51, "HSE06, relaxed": 4.34}, {"member": "cell 5, site 71 (In2Zn2)", "note": "Its trapped form is shallow in r²SCAN.", "r²SCAN": 4.5, "DD-PBE0": 3.84, "HISS": 4.26}, {"member": "cell 5, site 90 (In2Si)", "note": "Its defect led to a lower form of the cell.", "r²SCAN": 5.21, "HSE06": 4.72, "DD-PBE0": 4.35, "HISS": 4.71, "HSE06, relaxed": 4.68}, {"member": "cell 6, site 122 (In2Zn)", "r²SCAN": 3.91, "HSE06": 3.44, "DD-PBE0": 3.0, "HISS": 3.2, "HSE06, relaxed": 3.38}, {"member": "cell 6, site 79 (In2Si)", "r²SCAN": 5.03, "HSE06": 4.83, "DD-PBE0": 4.46, "HISS": 4.81, "HSE06, relaxed": 4.78}]}, {"quantity": "the energy of filling the same site's vacancy from H₂, from charge 0 to +1, for each H and with electrons at the conduction edge, in eV"}, {"quantity": "the energy of filling the same site's vacancy from H₂, from charge +2 to +1, for each H and with electrons at the conduction edge, in eV"}, {"quantity": "the barrier of the lowest hop found at charge +1 (from H on metal to a hydroxyl), in eV", "methods_and_checks": ["Plane-wave PAW DFT, in periodic amorphous cells of 52 to 72 metal atoms that a learned potential quenched and r²SCAN relaxed. r²SCAN found the structures, and the hybrids are single points there. DD-PBE0 has 1/ε∞ of exact exchange, and HISS is a double range-separated hybrid. \"HSE06, relaxed\" is no single point, but has each structure converged again in HSE06. At each charge DFT relaxed starting structures about the site, and for a full shell that stayed there a learned potential proposed more. The lowest form at the site was taken, which needn't be the lowest in the cell. Where hops were searched, it then settled, step by step, into any lower minimum that it reaches with its electrons kept, either over less than 0.2 eV or, if that minimum is no hop away, by a way no higher than its lowest hop. Values are for the settled form unless they say otherwise. Only forms with the H on metal were searched, and a hydroxyl beside trapped electrons may lie lower, as one did by 1.1 eV in r²SCAN in a cell of amorphous SnO₂. Further electrons count as the defect's if a metal within 4.2 Å of the H has a good share of them, so their trap may be a new bond beside it. Some starts at −1 moved metals, an O or the H by 1 to 3 Å to make room for one, and how fast such a form arises is unknown. The learned potential followed up only the first round of those starts, and only where that gave a new or lower form. A hop moves an O or H by over 1.5 Å to another site, or changes what an H is bonded to. It keeps any trapped electrons at every minimum and saddle on its way, and in r²SCAN has a barrier back of at least 0.15 eV. Its barrier is r²SCAN's highest saddle over the start, with no zero-point energy or correction for images. Where it has several, those within 0.1 eV of that one were tested too, and some lower ones, as where its prefactor is large. Its rate adds the waiting time over any of them that lengthens the wait by a quarter or more in some method. An untested one may still be the slowest. A rate is along that one way, and counts no time in any minimum but the start. A hop's end may fall further. A single hop may be undone, so these aren't the activation energies of diffusion. A hop is a site's lowest of its sort in r²SCAN, even where the defect would sooner ionise. A site has no value where none of that sort was converged, and may have none where its search suggests a lower one, so those that have one needn't be typical. Nor has it one in a method in which the hop is shallow, with a filled level at its start or a counted saddle over the conduction edge or within 0.3 eV of it. A random sample of defects was repeated, across some tens of amorphous oxides of In or Sn with various other cations. Against the RPA at the same structures, 227 barriers differed by 14% of their mean in r²SCAN, 8% in HSE06, 7% in DD-PBE0 and 18% in HISS (root mean squares). On average r²SCAN's were 7% lower, and HISS's 7% higher. The following tests are of the same methods in amorphous In–Ga–Zn oxides, and not in this film. Converged again in cells eight times as large, in r²SCAN at the lower cutoff, 61 barriers moved by 0.10 eV (root mean square; 12% of their mean), and most where the defect rearranges the film widely. Nine more had saddles whose filled level lay over r²SCAN's conduction edge or within 0.3 eV of it, and at least four of those ionised. Even with their electrons kept at the defect, the nine fell by 25% on average (17% in HSE06 at those structures), and two by over 75%. Nothing that this method gives for defects in this film has been checked against measurements. Against six measured amorphous oxides with Sn or Mg, HSE06's gaps were on average 31% too narrow, and HISS's and DD-PBE0's 12 and 15% off (root mean squares). What follows is of the same method in oxides of In, Ga and Zn alone. We found no measured barrier or rate that is known to be this defect's, so these values are unchecked. Models of films' anneals and transistors' drift that were built on like calculations have missed their tests against measurements."], "members": [{"member": "cell 1, site 87 (In2Zn2)", "r²SCAN": 1.03, "HSE06": 1.0, "DD-PBE0": 1.05, "HISS": 1.22, "HSE06, relaxed": 0.98}, {"member": "cell 1, site 92 (In4)", "r²SCAN": 1.22, "HSE06": 1.25, "DD-PBE0": 1.29, "HISS": 1.45, "HSE06, relaxed": 1.25}, {"member": "cell 2, site 100 (In3)", "r²SCAN": 0.81, "HSE06": 0.86, "DD-PBE0": 0.9, "HISS": 1.03, "HSE06, relaxed": 0.86}, {"member": "cell 2, site 104 (In3Zn)", "r²SCAN": 0.87, "HSE06": 0.96, "DD-PBE0": 1.02, "HISS": 1.23, "HSE06, relaxed": 0.97}, {"member": "cell 3, site 112 (In2Si)", "r²SCAN": 1.12, "HSE06": 1.07, "DD-PBE0": 1.11, "HISS": 1.25, "HSE06, relaxed": 1.09}, {"member": "cell 3, site 84 (In2Zn)", "r²SCAN": 1.7, "HSE06": 1.69, "DD-PBE0": 1.73, "HISS": 1.84, "HSE06, relaxed": 1.7}, {"member": "cell 4, site 113 (InZn3)", "r²SCAN": 1.08, "HSE06": 1.18, "HISS": 1.47, "HSE06, relaxed": 1.16}, {"member": "cell 4, site 87 (In4)", "note": "Its defect led to a lower form of the cell.", "r²SCAN": 0.87, "HSE06": 0.88, "DD-PBE0": 0.92, "HISS": 1.09, "HSE06, relaxed": 0.9}, {"member": "cell 5, site 71 (In2Zn2)"}, {"member": "cell 5, site 90 (In2Si)", "note": "Its defect led to a lower form of the cell.", "r²SCAN": 0.78, "HSE06": 0.82, "DD-PBE0": 0.88, "HISS": 1.1, "HSE06, relaxed": 0.81}, {"member": "cell 6, site 122 (In2Zn)", "r²SCAN": 0.66, "HSE06": 0.68, "DD-PBE0": 0.72, "HISS": 0.88, "HSE06, relaxed": 0.69}, {"member": "cell 6, site 79 (In2Si)", "r²SCAN": 1.54, "HSE06": 1.59, "DD-PBE0": 1.65, "HISS": 1.9, "HSE06, relaxed": 1.59}]}, {"quantity": "the barrier of the lowest hop found at charge +1 (H moves among the metals), in eV", "methods_and_checks": ["Plane-wave PAW DFT, in periodic amorphous cells of 52 to 72 metal atoms that a learned potential quenched and r²SCAN relaxed. r²SCAN found the structures, and the hybrids are single points there. DD-PBE0 has 1/ε∞ of exact exchange, and HISS is a double range-separated hybrid. \"HSE06, relaxed\" is no single point, but has each structure converged again in HSE06. At each charge DFT relaxed starting structures about the site, and for a full shell that stayed there a learned potential proposed more. The lowest form at the site was taken, which needn't be the lowest in the cell. Where hops were searched, it then settled, step by step, into any lower minimum that it reaches with its electrons kept, either over less than 0.2 eV or, if that minimum is no hop away, by a way no higher than its lowest hop. Values are for the settled form unless they say otherwise. Only forms with the H on metal were searched, and a hydroxyl beside trapped electrons may lie lower, as one did by 1.1 eV in r²SCAN in a cell of amorphous SnO₂. Further electrons count as the defect's if a metal within 4.2 Å of the H has a good share of them, so their trap may be a new bond beside it. Some starts at −1 moved metals, an O or the H by 1 to 3 Å to make room for one, and how fast such a form arises is unknown. The learned potential followed up only the first round of those starts, and only where that gave a new or lower form. A hop moves an O or H by over 1.5 Å to another site, or changes what an H is bonded to. It keeps any trapped electrons at every minimum and saddle on its way, and in r²SCAN has a barrier back of at least 0.15 eV. Its barrier is r²SCAN's highest saddle over the start, with no zero-point energy or correction for images. Where it has several, those within 0.1 eV of that one were tested too, and some lower ones, as where its prefactor is large. Its rate adds the waiting time over any of them that lengthens the wait by a quarter or more in some method. An untested one may still be the slowest. A rate is along that one way, and counts no time in any minimum but the start. A hop's end may fall further. A single hop may be undone, so these aren't the activation energies of diffusion. A hop is a site's lowest of its sort in r²SCAN, even where the defect would sooner ionise. A site has no value where none of that sort was converged, and may have none where its search suggests a lower one, so those that have one needn't be typical. Nor has it one in a method in which the hop is shallow, with a filled level at its start or a counted saddle over the conduction edge or within 0.3 eV of it. A random sample of defects was repeated, across some tens of amorphous oxides of In or Sn with various other cations. Against the RPA at the same structures, 227 barriers differed by 14% of their mean in r²SCAN, 8% in HSE06, 7% in DD-PBE0 and 18% in HISS (root mean squares). On average r²SCAN's were 7% lower, and HISS's 7% higher. The following tests are of the same methods in amorphous In–Ga–Zn oxides, and not in this film. Converged again in cells eight times as large, in r²SCAN at the lower cutoff, 61 barriers moved by 0.10 eV (root mean square; 12% of their mean), and most where the defect rearranges the film widely. Nine more had saddles whose filled level lay over r²SCAN's conduction edge or within 0.3 eV of it, and at least four of those ionised. Even with their electrons kept at the defect, the nine fell by 25% on average (17% in HSE06 at those structures), and two by over 75%. Nothing that this method gives for defects in this film has been checked against measurements. Against six measured amorphous oxides with Sn or Mg, HSE06's gaps were on average 31% too narrow, and HISS's and DD-PBE0's 12 and 15% off (root mean squares). What follows is of the same method in oxides of In, Ga and Zn alone. We found no measured barrier or rate that is known to be this defect's, so these values are unchecked. Models of films' anneals and transistors' drift that were built on like calculations have missed their tests against measurements."], "members": [{"member": "cell 1, site 92 (In4)", "r²SCAN": 1.89, "HSE06": 2.01, "DD-PBE0": 2.05, "HISS": 2.22, "HSE06, relaxed": 2.01}, {"member": "cell 2, site 100 (In3)", "r²SCAN": 1.53, "HSE06": 1.62, "DD-PBE0": 1.65, "HISS": 1.78}, {"member": "cell 3, site 112 (In2Si)", "HSE06": 0.75, "DD-PBE0": 0.77, "HISS": 0.86, "HSE06, relaxed": 0.74}, {"member": "cell 3, site 84 (In2Zn)", "r²SCAN": 1.19, "DD-PBE0": 1.14, "HISS": 1.1, "HSE06, relaxed": 1.16}, {"member": "cell 4, site 113 (InZn3)", "r²SCAN": 1.8, "HSE06": 1.86, "DD-PBE0": 1.87, "HISS": 2.02, "HSE06, relaxed": 1.84}, {"member": "cell 5, site 90 (In2Si)", "note": "Its defect led to a lower form of the cell.", "r²SCAN": 0.56, "HSE06": 0.5, "DD-PBE0": 0.49, "HISS": 0.49}, {"member": "cell 6, site 122 (In2Zn)", "r²SCAN": 1.66, "HSE06": 1.75, "DD-PBE0": 1.78, "HISS": 1.88, "HSE06, relaxed": 1.75}]}]}